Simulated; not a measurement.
{"formula": "V3ICl7", "space_group": "P3m1", "property": "electric field gradients and quadrupole couplings", "method": {"name": "r²SCAN+U+rVV10 (U = 1 eV on V)", "program": "dft", "known_error": "In our tests on 74 crystals, none a known magnet or with a U, 83 quadrupole couplings lay typically 10% from the measured ones, but small ones can be far off, and in four salts with nearly degenerate d orbitals Fe's Mössbauer splittings were mostly 1.6 to 3 times too large."}, "notes": ["The gradients are for atoms at rest. Vzz is the tensor's principal value of largest size. A coupling is the size of eQVzz/h, for the isotope's tabulated quadrupole moment Q (Stone, IAEA, INDC(NDS)-0833, 2021). A site's number counts its element's sites in the structure's order.", "Spin–orbit coupling is left out, which can move the gradients at and beside I. In our tests it moved some heavy elements' by next to nothing, and Bi's in Bi₂Se₃ by over half.", "The remaining notes are on the crystal's structure and ground state.", "r²SCAN+U+rVV10 can choose the wrong magnetic order, or give one to a crystal that really has none."], "caution": "Some of these results are doubtful; see the notes after them.", "values": {"sites": {"V": {"Vzz_1e21_V_per_m2": -5.72, "asymmetry": 0.03, "isotope": "51V", "quadrupole_coupling_size_MHz": 7.19, "highest_NQR_line_MHz": 1.54}, "I": {"Vzz_1e21_V_per_m2": 6.59, "asymmetry": 0.34, "isotope": "127I", "quadrupole_coupling_size_MHz": 110, "highest_NQR_line_MHz": 32.1}, "Cl1": {"Vzz_1e21_V_per_m2": -2.34, "asymmetry": 0.49, "Vzz_axis": "at 70° to its shortest bond (to V)", "isotope": "35Cl", "quadrupole_coupling_size_MHz": 4.62, "highest_NQR_line_MHz": 2.4}, "Cl2": {"Vzz_1e21_V_per_m2": -8.82, "asymmetry": 0.52, "Vzz_axis": "at 89° to its shortest bond (to V)", "isotope": "35Cl", "quadrupole_coupling_size_MHz": 17.4, "highest_NQR_line_MHz": 9.1}, "Cl3": {"Vzz_1e21_V_per_m2": -8.58, "asymmetry": 0.77, "isotope": "35Cl", "quadrupole_coupling_size_MHz": 16.9, "highest_NQR_line_MHz": 9.27}}}, "structure": {"cell": {"a": 7.215, "c": 6.101}, "sites": [["V", "3d", 0.1704, 0.8296, 0], ["I", "1a", 0, 0, 0.2948], ["Cl", "1b", "1/3", "2/3", 0.7595], ["Cl", "3d", 0.4894, 0.5106, 0.2145], ["Cl", "3d", 0.8418, 0.1582, 0.7957]], "relaxed_in": "r²SCAN+U+rVV10 (U = 1 eV on V)", "starting_structure": "a guess, made by putting other elements into another crystal's structure, and relaxing or resizing it with learned potentials"}, "ground_state": {"method": "r²SCAN+U+rVV10", "program": "dft", "energy_above_hull_meV_per_atom": 37, "magnetic_order": "antiferromagnetic", "kind_of_order_is_decided_in_this_method": false}, "notes_on_the_results": {"notes": ["By Löwdin's projections, Cl1's p orbital along the axis of Vzz holds 1.85 electrons, and the two across it 1.81 each on average; Cl2's p orbital along the axis of Vzz holds 1.90 electrons, and the two across it 1.77 each on average; Cl3's p orbital along the axis of Vzz holds 1.90 electrons, and the two across it 1.78 each on average. These counts move charge from anions to cations, so they compare only between sites with like neighbours, and to about 0.03 electron. In our tests an imbalance of under 0.2 electron followed the gradient poorly.", "At V and I, a coarser mesh of k-points may change the gradient by up to a quarter, or by 0.04 × 10²¹ V/m² where it is small.", "The gradients are those of the magnetic state, whose order, uneven filling of the orbitals or slight distortion can give a site a gradient or an asymmetry that the structure's symmetry forbids. Where it makes a site's atoms differ, the largest is given. Vzz runs from −8.82 to −5.51 at Cl2, from ±5.95 to 8.58 at Cl3 and from −5.72 to −2.30 at V. An NQR line leaves out the hyperfine field of that order, which would split it.", "The remaining notes are on the crystal's structure and ground state.", "The magnetic order is undecided, since the lowest states are too close to rank with confidence.", "In its magnetic order, a distortion strains the crystal by up to 0.6% and shifts atoms by up to 0.07 Å, which is averaged out in the structure that is given.", "The electrons with a U may settle in several states, and this is the lowest that a search found in this cell.", "The ground state's Fermi level lies about 0.2 eV above a gap of about 0.7 eV, with 2 electrons between them for every 22 atoms.", "The crystal comes out as a metal with its U, which suits insulators: a U favours moments, and an order of charges or orbitals that would open a gap can be missed."]}, "run_times": {"this_property": ["r²SCAN+U+rVV10 single point with electric field gradients, 2 runs (22 atoms, spin-polarised): 2.2 min (168 k-points) and 3.1 min (378 k-points) on 16 vCPUs (Intel Xeon).", "r²SCAN+U+rVV10 single point (22 atoms, 192 k-points, spin-polarised): 80 s on 16 vCPUs (AMD EPYC).", "Together these used 1.8 vCPU-hours."]}}